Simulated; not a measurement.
{"formula": "Sn(SeO3)2", "space_group": "P2_1/c", "property": "effective masses", "method": {"name": "r²SCAN without spin–orbit coupling or phonons, as the bare bands' conductivity masses, averaged over each edge's carriers at 300 K", "program": "The DFT code and BoltzTraP2 26.3.1"}, "notes": ["A carrier's mass is the harmonic mean over directions.", "The distance to the next band is the least at one k-point, among the states within 0.1 eV of the edge.", "Coordinates of k are in the reciprocal axes of the conventional cell.", "The remaining notes are on the crystal's structure and ground state.", "The gap in r²SCAN is typically 20 to 30% too narrow, by our tests."], "caution": "Some of these results are doubtful; see the notes after them.", "values": {"electron_mass_mₑ": 0.98, "electron_masses_by_direction_mₑ": {"at 17° from the normal to the bc plane": 0.61, "along b": 1.0, "at 17° from c": 2.3}, "electron_density_of_states_mass_mₑ": 1.7, "effective_density_of_conduction_states_at_300_K_per_cm3": 5.5e+19, "conduction_bottom_at": "near k = (0.34, 0, 0.28)", "distance_to_the_next_conduction_band_eV": 0.55, "hole_mass_mₑ": 3.3, "hole_masses_by_direction_mₑ": {"at 10° from a": 2.6, "along b": 3.1, "at 10° from the normal to the ab plane": 5.3}, "hole_density_of_states_mass_mₑ": 4.3, "effective_density_of_valence_states_at_300_K_per_cm3": 2.3e+20, "valence_top_at": "Γ", "distance_to_the_next_valence_band_eV": 0.09}, "structure": {"cell": {"a": 4.809, "b": 8.595, "c": 7.032, "beta": 111.4}, "sites": [["Sn", "2a", 0, 0, 0], ["Se", "4e", 0.3615, 0.1506, 0.6878], ["O", "4e", 0.0825, 0.0642, 0.7429], ["O", "4e", 0.2779, 0.1571, 0.198], ["O", "4e", 0.3496, 0.6536, 0.5798]], "relaxed_in": "r²SCAN", "starting_structure": "a calculated one from the Materials Project"}, "ground_state": {"method": "r²SCAN", "program": "dft", "energy_above_hull_meV_per_atom": 0, "magnetic_order": "none"}, "notes_on_the_results": {"on_the_method": {"known_error": "We have no test on bands as narrow as its holes', whose masses depend strongly on the functional, and whose real carriers often hop as small polarons, while in our tests the electrons' masses of 12 semiconductors were 8% off HSE06's."}}, "run_times": {"this_property": ["r²SCAN single point with band energies, 5 runs (18 atoms, 40 k-points): from 10 s (bands at 70 k-points) to 39 s (bands at 320 k-points) on 16 vCPUs, summing to 2.6 min.", "r²SCAN single point with band energies (18 atoms, 40 k-points, bands at 2 k-points): 10 s on 4 vCPUs (Intel Xeon).", "BoltzTraP2, band interpolation and Boltzmann transport (18 atoms, 7 bands, 585 irreducible k-points): 8 s on 4 vCPUs (AMD EPYC).", "Together these used 42 vCPU-minutes."]}}